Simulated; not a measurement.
{"formula": "W2RhIr9", "space_group": "P4/mmm", "property": "optical response and colour of a metal", "method": {"name": "r²SCAN", "program": "dft", "known_error": "In our tests on 21 metals, its reflectance near 633 nm missed the measured one by 4 percentage points in the median, but by 19 to 28 in copper, TiN and AuAl₂, and in an earlier test by 38 in VN."}, "notes": ["The spectrum is that of independent particles, without local fields or spin–orbit coupling. The free electrons' damping isn't calculated, but taken as 0.1 eV. The transitions between bands are smeared by 0.1 eV, and their lifetimes, which would smooth peaks and dips, are left out.", "A reflectance is a flat surface's at normal incidence, and the colour is that of its mirror reflection in daylight. They and ε are means over polarisations. The film is free-standing and has that mean ε, and the sunlight is AM1.5G. The sphere is far smaller than the wavelength, and a value for a range is a mean over photon energy.", "The lowest plasmon is taken as the first energy at which ε₁ rises through zero with an ε₂ under 2, or under 5 if that zero is sharp."], "structure": {"cell": {"a": 3.866, "c": 11.54}, "sites": [["W", "2g", 0, 0, 0.3276], ["Rh", "1a", 0, 0, 0], ["Ir", "1c", 0.5, 0.5, 0], ["Ir", "2e", 0, 0.5, 0.5], ["Ir", "2h", 0.5, 0.5, 0.3342], ["Ir", "4i", 0, 0.5, 0.1696]], "relaxed_in": "r²SCAN", "starting_structure": "a calculated one from the Alexandria database"}, "values": {"unscreened_plasma_energy_of_free_electrons_eV": 5.18, "least_unscreened_plasma_energy_over_polarisations_eV": 3.72, "polarisation_of_plasmon_and_onset": "across c", "lowest_plasmon_eV": null, "interband_onset_eV": null, "reflectance_percent": {"450 nm": 66, "550 nm": 67, "633 nm": 69, "650 nm": 69}, "permittivity_at_633_nm": {"ε1": -9.6, "ε2": 43}, "interband_ε2": {"0.5 eV": 157, "0.75 eV": 76, "1 eV": 58, "1.25 eV": 61, "1.5 eV": 55, "2 eV": 42, "3 eV": 28, "5 eV": 11}, "plasmonic_quality_−ε1/ε2_at_633_nm": 0.22, "colour_CIELAB": {"L*": 86, "a*": 0, "b*": 2, "C*": 2}, "sunlight_absorbed_by_an_opaque_piece_percent": 29, "daylight_through_a_10_nm_film_percent": 10, "width_of_hyperbolic_range_eV": 0.0, "absorption_of_a_small_sphere_in_water_um2_per_um3": {"400 to 700 nm": 7.6, "700 to 1350 nm": 2.5}, "mean_interband_ε2_from_800_to_2500_nm": 72}, "ground_state": {"method": "r²SCAN", "program": "dft", "energy_above_hull_meV_per_atom": 24, "magnetic_order": "none"}, "notes_on_the_results": {"notes": ["The free electrons' plasma energy is 5.18 eV (5.8 across c and 3.7 along c). The plasmon is given for light polarised across c, where the crystal conducts best. That polarisation's ε₁ first rises through zero at 8.76 eV, but with an ε₂ of 3.3 that is too damped to count as a plasmon. With such a loss a zero counts only if its width is under a fifth of its energy, and this one's width is 2.76 eV. That polarisation has no plasmon up to 24 eV.", "For light polarised across c, the ε₂ of the transitions between bands is already over 1 at 0.3 eV, the lowest energy that is looked at, so no onset is given.", "At 633 nm, depending on the polarisation, it reflects 67% across c and 72% along c, a contrast of 5 points.", "The absorption of a small sphere of it in water has no strong, clear peak between 0.5 and 5 eV, but rises to 37 μm² per μm³ by 5 eV. The sphere's plasmon needs ε₁ near −3.5 and a small ε₂.", "From 0.93 eV to 1.44 eV, ε₁ is negative for one polarisation and positive for another. But to count as hyperbolic it has to be larger in size than ε₂ in both, and no such range is 0.05 eV wide. Within that stretch it comes nearest at 1.13 eV, where ε is −12 + 57i across c and 9.2 + 72i along c."]}, "run_times": {"this_property": ["r²SCAN single point with independent-particle optics (12 atoms, 384 k-points, 192-point k-mesh for the optics, 217 bands, k·p interpolation between the k-points): 4.2 min on 4 vCPUs (Intel Xeon)."]}}